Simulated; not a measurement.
{"guest": "Br", "face": "NbSi₂(10-12)", "about": "Br in place of Nb, from the face inwards. That bears on whether it gathers at the face of a growing film of NbSi2, or is buried in it. The face was cut from the crystal with a = 4.81, c = 6.61 Å, with Si outermost.", "method": "Plane-wave PAW DFT in VASP 6.6.1, with its usual datasets at 450 eV. rev-vdW-DF2 made the structures, from the proposals of the learned potential PET-MAD. RPBE, BEEF-vdW and r²SCAN+rVV10 are single points on those, with all lengths scaled to each one's own lattice. The face is an ideal one, in a small cell with no other defect, and energies are electronic unless they say otherwise. The slab is Nb24Si52, 10.2 Å thick with its lowest 24 atoms held, in a cell of 1.02 nm² by 23.9 Å. Its k-mesh is 2×2 shifted for structures and 4×3 shifted for energies, which are extrapolated from a Gaussian smearing of 0.2 eV, and have a dipole correction. The slab's runs have no spin, and each state was tested for a magnet from one start in rev-vdW-DF2. As the clean slab relaxed, an atom moved by 0.39 Å from the ideal cut. Against rev-vdW-DF2's, lengths are +0.5% in RPBE, +0.0% in BEEF-vdW, -0.4% in r²SCAN+rVV10. The guest is counted from HBr less ½ H2, in the gas, and the atom that it replaces from solid Nb, which needn't be in equilibrium with this compound.", "search": "One Nb atom was replaced in each of 4 of its planes. At each site, PET-MAD relaxed 32 starts up to 1.5 Å off the site, and DFT the lowest one or two that stayed within 2.4 Å of it and left the other atoms on theirs. Any structure in which whole planes of the film had slid was set aside, even if lower, since these values are for the unfaulted film. The guest may be lower between the atoms, on top of the face, or where a neighbour has filled the site, none of which is sought here, and nor is any barrier.", "known_errors": ["Our check against measurements, mostly quoted ones, had only lone atoms in pure metals, with no halogen and only two on a lattice site. It added the interstitials' zero-point energies. For the deepest H's energy against the enthalpy of solution in the bulk, in 14 cases (H), rev-vdW-DF2 was off by a mean 0.11 eV (24% of their mean size), and by 21% in the changes between them, which met our mark. The first figure is 42% in RPBE, 52% in BEEF-vdW and 23% in r²SCAN+rVV10. For the face's state against the deepest, beside the enthalpy of segregation, in 15 cases (C, S, Si and H), rev-vdW-DF2 was off by a mean 0.29 eV (23% of their mean size), and by 56% in the changes between them, which missed our mark. The first figure is 25% in RPBE, 25% in BEEF-vdW and 30% in r²SCAN+rVV10. Those on a lattice site were off by 0.70 eV (50%) and 0.75 eV (79%), against measurements that we had marked beforehand as weak.", "In random samples, the differences between a case's states and tops moved by a mean 0.01 eV (1% of their mean size) and at most 0.10 eV, in 174 cases, with two more k-points each way in rev-vdW-DF2. Lone atoms' formation energies then moved by a mean 0.01 eV (1% of their mean size) and at most 0.14 eV, in 171 cases. The Bader charges' grid wasn't tested.", "Our DFT code, a second code with its own datasets, differed on the energies between states and tops by a mean 0.02 eV (1% of their mean size) and at most 0.14 eV, in 122 cases, and in r²SCAN+rVV10 by a mean 0.02 eV (1% of their mean size) and at most 0.15 eV, in 122 cases. It didn't repeat the formation energies.", "On lattice sites, a larger slab moved those differences in rev-vdW-DF2 by a mean 0.11 eV (13% of their mean size) and at most 0.53 eV, in 18 cases, and the formation energies by a mean 0.09 eV (5% of their mean size) and at most 0.59 eV, in 20 cases.", "Between the atoms, a larger slab moved those differences in rev-vdW-DF2 by a mean 0.08 eV (4% of their mean size) and at most 0.37 eV, in 9 cases, and the formation energies by a mean 0.05 eV (4% of their mean size) and at most 0.20 eV, in 9 cases.", "With three times the starts, on the same potential, 1 of 119 states and 1 of 15 tops were new or over 0.05 eV lower."], "sites": [{"site_under_the_outermost_atoms_Å": 0.7, "the_guest_lies": "beside or over the vacancy, rather than in it", "formation_energy_eV": {"rev-vdW-DF2": 0.7, "RPBE": 1.22, "BEEF-vdW": 0.85, "r²SCAN+rVV10": 0.81, "range": "0.52 eV, 58% of their mean size", "signs": "agree"}, "energy_over_that_at_4.1_Å_eV": {"rev-vdW-DF2": -4.79, "RPBE": -5.06, "BEEF-vdW": -5.29, "r²SCAN+rVV10": -5.4, "range": "0.61 eV, 12% of their mean size", "signs": "agree"}, "in_rev-vdW-DF2": {"move_off_the_site_Å": 1.93, "height_over_the_clean_face's_outermost_atoms_Å": 0.82, "nearest_neighbours_Å": {"Si": [2.56], "Nb": [2.87]}, "bader_charge_e": -0.51, "largest_move_of_a_film_atom_Å": 1.34, "it_and_its_neighbours_Å": "Br 0.00 0.00 0.82; Si 2.36 0.12 -0.17; Nb -1.14 -1.80 -1.11"}}, {"site_under_the_outermost_atoms_Å": 1.2, "outcome": "No minimum was found with the guest on that site. DFT's starts ended 2 with the guest over 2.4 Å from the site."}, {"site_under_the_outermost_atoms_Å": 3.3, "the_guest_lies": "beside or over the vacancy, rather than in it", "formation_energy_eV": {"rev-vdW-DF2": 5.09, "RPBE": 5.88, "BEEF-vdW": 5.71, "r²SCAN+rVV10": 5.81, "range": "0.79 eV, 14% of their mean size", "signs": "agree"}, "energy_over_that_at_4.1_Å_eV": {"rev-vdW-DF2": -0.4, "RPBE": -0.39, "BEEF-vdW": -0.43, "r²SCAN+rVV10": -0.4, "range": "0.04 eV, 10% of their mean size", "signs": "agree"}, "in_rev-vdW-DF2": {"move_off_the_site_Å": 1.06, "height_over_the_clean_face's_outermost_atoms_Å": -2.5, "nearest_neighbours_Å": {"Si": [2.59, 2.6, 2.91, 2.93, 3.05, 3.09, 3.11], "Nb": [2.74, 2.88]}, "bader_charge_e": -0.57, "largest_move_of_a_film_atom_Å": 1.44, "it_and_its_neighbours_Å": "Br 0.00 0.00 -2.50; Si -2.48 -0.72 -2.24; Si 0.31 -1.40 -0.33; Nb -0.81 -2.31 -3.71; Nb -1.95 1.88 -1.53; Si 1.55 -1.26 -4.62; Si 2.89 -0.46 -2.37; Si -0.75 -0.19 -5.45; Si 0.35 3.07 -2.60; Si -1.96 1.76 -4.15"}}, {"site_under_the_outermost_atoms_Å": 4.1, "the_guest_lies": "beside or over the vacancy, rather than in it", "formation_energy_eV": {"rev-vdW-DF2": 5.49, "RPBE": 6.27, "BEEF-vdW": 6.14, "r²SCAN+rVV10": 6.21, "range": "0.78 eV, 13% of their mean size", "signs": "agree"}, "in_rev-vdW-DF2": {"move_off_the_site_Å": 1.12, "height_over_the_clean_face's_outermost_atoms_Å": -3.18, "nearest_neighbours_Å": {"Si": [2.51, 2.72, 2.73, 2.95, 2.98], "Nb": [2.71, 2.78]}, "bader_charge_e": -0.58, "largest_move_of_a_film_atom_Å": 1.31, "it_and_its_neighbours_Å": "Br 0.00 0.00 -3.18; Si 1.69 1.82 -2.86; Nb 1.57 -0.70 -1.08; Si -0.88 0.17 -0.61; Si -2.18 -1.63 -3.25; Nb -0.80 2.61 -3.72; Si 0.44 -2.74 -2.16; Si -2.17 0.73 -5.09"}}], "doubts": ["Some of these results are doubtful; see the notes after them."], "notes_on_the_results": {"doubts": ["The state at 0.7 Å has one of the film's atoms 1.3 Å off its site, so its energy includes that rearrangement.", "The state at 3.3 Å has one of the film's atoms 1.4 Å off its site, so its energy includes that rearrangement.", "The state at 3.3 Å isn't the lowest that was found. A structure with one of the film's atoms moved by over 1.5 Å lies 2.05 eV lower, in rev-vdW-DF2 on the structures' mesh, and such structures weren't sought for themselves.", "The state at 4.1 Å has one of the film's atoms 1.3 Å off its site, so its energy includes that rearrangement."]}, "run_times": ["rev-vdW-DF2 single points on a crystal at several volumes in VASP, 2 runs (1 to 9 atoms): 382 to 774 s each on 16 vCPUs (AMD EPYC).", "RPBE single points on a crystal at several volumes in VASP, 2 runs (1 to 9 atoms): 25 to 153 s each on 16 vCPUs (AMD EPYC, Intel Xeon).", "BEEF-vdW single points on a crystal at several volumes in VASP, 2 runs (1 to 9 atoms): 380 to 795 s each on 16 vCPUs (AMD EPYC).", "r²SCAN+rVV10 single points on a crystal at several volumes in VASP, 2 runs (1 to 9 atoms): 96 to 637 s each on 16 vCPUs (AMD EPYC).", "a search with the learned potential PET-MAD, 5 runs (76 atoms): 61 to 134 s each on 16 vCPUs (AMD EPYC).", "rev-vdW-DF2 relaxation of a slab in VASP, with the learned potential PET-MAD choosing the steps, 9 runs (76 atoms): 793 to 3,189 s each on 16 vCPUs (AMD EPYC, Intel Xeon).", "rev-vdW-DF2 single point on a slab in VASP, with Bader's charges by critic2, 5 runs (76 atoms): 550 to 1,036 s each on 16 vCPUs (AMD EPYC, Intel Xeon).", "RPBE, BEEF-vdW and r²SCAN+rVV10 single points on a slab in VASP, 4 runs (76 atoms): 2,772 to 5,394 s each on 16 vCPUs (AMD EPYC).", "rev-vdW-DF2 test for spin in VASP, 4 runs (76 atoms): 903 to 1,170 s each on 16 vCPUs (AMD EPYC).", "rev-vdW-DF2 relaxation of a molecule, and its single points in four functionals, in VASP, 2 runs (2 atoms): 132 to 145 s each on 16 vCPUs (AMD EPYC)."]}